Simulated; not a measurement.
{"formula": "Ge3Sb4O12", "space_group": "I-43d", "property": "electronic permittivity and Born charges", "method": {"name": "HSE06 perturbation theory, with the ions held, on the structure from r²SCAN", "program": "dft", "known_error": "In our tests of HSE06 on 19 crystals without moments, the electronic permittivity was typically 2% from the measured one, and at worst 35% too low."}, "notes": ["The indices and the reflectance, at normal incidence, hold well below the gap and above the vibrations, and the polarisability is by Clausius and Mossotti's relation.", "Tensors have x along a and y in the plane of a and b, and a Born tensor is that of the atom at its site's listed position, with a row for each direction of the field.", "The structure's stability wasn't tested in HSE06.", "The values leave out spin–orbit coupling.", "The remaining notes are on the crystal's structure and ground state.", "The gap in r²SCAN is typically 20 to 30% too narrow, by our tests."], "structure": {"cell": {"a": 10.553}, "sites": [["Ge", "12a", 0.375, 0, 0.25], ["Sb", "16c", 0.0979, 0.0979, 0.0979], ["O", "48e", 0.0337, 0.1189, 0.6786]], "relaxed_in": "r²SCAN", "starting_structure": "a calculated one from the Materials Project"}, "values": {"electronic_permittivity": 3.69, "refractive_index": 1.92, "principal_refractive_indices": [1.92, 1.92, 1.92], "birefringence": 0.0, "reflectance_below_the_gap": 0.099, "electronic_polarisability_Å3_per_formula_unit": 33.1, "electronic_permittivity_tensor": [[3.69, 0, 0], [0, 3.69, 0], [0, 0, 3.69]], "born_charges_e": [{"site": "Ge", "mean": 3.79, "tensor": [[3.77, 0, 0], [0, 3.8, -0.27], [0, 0.27, 3.8]]}, {"site": "Sb", "mean": 3.84, "tensor": [[3.84, -0.36, -0.41], [-0.41, 3.84, -0.36], [-0.36, -0.41, 3.84]]}, {"site": "O", "mean": -2.23, "tensor": [[-3.12, 0.67, -0.51], [0.2, -2.24, 0.35], [-0.79, 0.61, -1.33]]}]}, "ground_state": {"method": "r²SCAN", "program": "dft", "energy_above_hull_meV_per_atom": 8, "magnetic_order": "none"}, "run_times": {"this_property": ["HSE06 single point (38 atoms, 2×2×2 k-mesh): 34 s on 16 vCPUs (AMD EPYC).", "HSE06 DFPT permittivity and Born charges with their ground state (38 atoms, 2×2×2 k-mesh): 4.6 min on 32 vCPUs (AMD EPYC).", "Together these used 2.6 vCPU-hours."]}}